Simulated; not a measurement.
{"formula": "V2WMn3", "space_group": "P4/mmm", "property": "magnetocrystalline anisotropy and orbital moments", "method": {"name": "r²SCAN with spin–orbit coupling, in the projected form, by second variation, summed by tetrahedra", "program": "dft", "known_error": "On 20 ferromagnetic metals in our tests, given their measured structures and orders, it had the measured easy direction for 16 and the anisotropy constant within a factor of two for 10, but another order can reverse its sign. r²SCAN has no unique form for spins that can tilt. On 60 random magnets with small cells, in the DFT code but with smearing, older PAW data and coarser k-meshes, the spin–orbit part in its multicollinear form, which we trust less, differed from the projected form's by a median of 21%, and had the other sign for 6. In the projected form, second variation came within 10% of self-consistent runs for 56 of the 58 of those that had both."}, "notes": ["With so heavy an element, second variation can be a third off a self-consistent result.", "The anisotropy is for 0 K, and includes the dipolar energy. We haven't tested the orbital moments against measurements.", "The remaining notes are on the crystal's structure and ground state.", "r²SCAN can give a metal moments that are too large, or that the real one lacks, and can choose the wrong order.", "r²SCAN's large moments on V made several metals' volumes over 5% too large in our tests."], "values": {"anisotropy_constant_MJ_per_m3": -1.91, "anisotropy_energy_meV_per_magnetic_atom": -0.19, "easy_plane_at_right_angles_to": "c", "direction_is_clear_of_the_k_point_error": true, "field_that_turns_it_out_of_the_plane_T": 16, "spin_magnetisation_T": 0.3, "orbital_moments_μB": {"spins along c": {"V": -0.027, "W": 0.008, "Mn1": 0.009, "Mn2": 0.025}, "spins along a": {"V": -0.029, "W": 0.019, "Mn1": 0.01, "Mn2": 0.026}}}, "structure": {"cell": {"a": 2.959, "c": 9.135}, "sites": [["V", "2g", 0, 0, 0.3351], ["W", "1a", 0, 0, 0], ["Mn", "1d", 0.5, 0.5, 0.5], ["Mn", "2h", 0.5, 0.5, 0.1755]], "relaxed_in": "r²SCAN", "starting_structure": "a calculated one from the Alexandria database"}, "ground_state": {"method": "r²SCAN", "program": "dft", "energy_above_hull_meV_per_atom": 105, "magnetic_order": "ferrimagnetic"}, "notes_on_the_results": {"notes": ["In the calculated order, spins are opposed in all of the Mn2–V pairs at 2.55 Å and in all of the Mn1–V pairs at 2.58 Å. An element's sites are numbered as they come in the structure. The real crystal's pattern can be another.", "Spin–orbit coupling is added to the collinear state by second variation. In r²SCAN the spin moments within atomic spheres are V −1.86, W −0.59, Mn1 2.72, Mn2 2.40 μB. The magnetic atoms are taken to be those of V, Mn1 and Mn2.", "The spins lie in the plane at right angles to c. Along c they cost 0.191 meV per magnetic atom more, so K = −1.91 MJ/m³, to within about 0.22 from the k-points and how they are summed.", "In meV per magnetic atom, the energy along a less that along c is made of −0.229 from spin–orbit coupling in second variation with smearing, +0.045 from removing the smearing and −0.007 from the dipolar fields between the atoms (without a sample's shape). Half the change in each element's spin–orbit energy is V +0.043, W −0.252, Mn +0.041. That splits what two elements cause together equally between them, and would add up to the first part if second order were exact.", "Orbital moments are means over a site's atoms, projected on orthogonalised (Löwdin) atomic orbitals, in second variation, and positive where parallel to the atom's spin.", "As a magnet it has no easy axis, and so no magnetic hardness.", "The dipolar part is summed over the spin density of the run without spin–orbit coupling. It leaves out each atom's field on itself, taking an atom to be all the points that lie nearest to it.", "In its projected form, r²SCAN sees the spin density only along the direction that is being tested, so a tilt of the spins away from that direction has no exchange field.", "The finest k-mesh has 13,122 points. The directions' energies are summed on it by tetrahedra, which have no smearing but converge more slowly with the k-mesh. The density, the spin and orbital moments and the elements' shares have a Gaussian smearing of 0.1 eV. The PAW data and the cutoff, of 528 eV, are the defaults of the DFT code."]}, "run_times": {"this_property": ["r²SCAN single point (6 atoms, 486 k-points, spin-polarised): 20 s on 4 vCPUs (Intel Xeon).", "NumPy and SciPy, dipolar sum over the spin density: 4 s on 4 vCPUs (Intel Xeon).", "r²SCAN single point with force-theorem magnetic anisotropy, continued from the converged state, 2 runs (6 atoms, 486 k-points, spin-polarised): 3.5 min (3,888-point k-mesh for the non-self-consistent bands) and 7.0 min (13,122-point k-mesh for the non-self-consistent bands) on 4 vCPUs (Intel Xeon).", "Together these used 43 vCPU-minutes."]}}